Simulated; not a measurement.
{"formula": "Cu3Au2Al2", "space_group": "C2/m", "property": "optical response and colour of a metal", "method": {"name": "r²SCAN", "program": "dft", "known_error": "In our tests on 21 metals, its reflectance near 633 nm missed the measured one by 4 percentage points in the median, but by 19 to 28 in copper, TiN and AuAl₂, and in an earlier test by 38 in VN."}, "notes": ["The spectrum is that of independent particles, without local fields or spin–orbit coupling. The free electrons' damping isn't calculated, but taken as 0.1 eV. The transitions between bands are smeared by 0.1 eV, and their lifetimes, which would smooth peaks and dips, are left out.", "A reflectance is a flat surface's at normal incidence, and the colour is that of its mirror reflection in daylight. They and ε are means over polarisations. The film is free-standing and has that mean ε, and the sunlight is AM1.5G. The sphere is far smaller than the wavelength, and a value for a range is a mean over photon energy.", "r²SCAN puts the filled d bands of Cu and Au too high, so any transitions from them begin too low, in a true metal by some tenths of an eV.", "The lowest plasmon is taken as the first energy at which ε₁ rises through zero with an ε₂ under 2, or under 5 if that zero is sharp. The strongest peak of energy loss can lie far higher. Over 8 eV ε₁ often grazes zero, so the plasmon can be many eV wide, and another zero could have counted. Its energy hasn't been tested against measurement."], "values": {"unscreened_plasma_energy_of_free_electrons_eV": 6.47, "least_unscreened_plasma_energy_over_polarisations_eV": 6.04, "polarisation_of_plasmon_and_onset": "in the direction in which the crystal conducts best", "lowest_plasmon_eV": 13.27, "interband_onset_eV": null, "reflectance_percent": {"450 nm": 59, "550 nm": 63, "633 nm": 65, "650 nm": 67}, "permittivity_at_633_nm": {"ε1": -10, "ε2": 17}, "interband_ε2": {"0.5 eV": 77, "0.75 eV": 33, "1 eV": 40, "1.25 eV": 35, "1.5 eV": 21, "2 eV": 17, "3 eV": 11, "5 eV": 6.0}, "plasmonic_quality_−ε1/ε2_at_633_nm": 0.6, "colour_CIELAB": {"L*": 83, "a*": 0, "b*": 3, "C*": 3}, "sunlight_absorbed_by_an_opaque_piece_percent": 30, "daylight_through_a_10_nm_film_percent": 25, "width_of_hyperbolic_range_eV": 0.0, "absorption_of_a_small_sphere_in_water_um2_per_um3": {"400 to 700 nm": 18, "700 to 1350 nm": 3.6}, "mean_interband_ε2_from_800_to_2500_nm": 38}, "structure": {"cell": {"a": 8.922, "b": 3.488, "c": 6.37, "beta": 95.68}, "sites": [["Cu", "2a", 0, 0, 0], ["Cu", "4i", 0.3001, 0, 0.8779], ["Au", "4i", 0.4112, 0, 0.2911], ["Al", "4i", 0.1345, 0, 0.3937]], "relaxed_in": "r²SCAN", "starting_structure": "a calculated one from the Alexandria database"}, "ground_state": {"method": "r²SCAN", "program": "dft", "energy_above_hull_meV_per_atom": 58, "magnetic_order": "none"}, "notes_on_the_results": {"notes": ["The free electrons' plasma energy is 6.47 eV (7.1 along b, 6.2 at 33° from c and 6.0 at 27° from a). The plasmon is given for light polarised in the direction in which the crystal conducts best. That polarisation's ε₁ first rises through zero at 11.51 eV, but with an ε₂ of 2.1 that is too damped to count as a plasmon. With such a loss a zero counts only if its width is under a fifth of its energy, and this one's width is more than that energy. The lowest zero that is sharp, or has little loss, is the plasmon at 13.27 eV.", "Up to 8 eV, the mean ε₂ of the transitions between bands has a local peak of 44 at 1.1 eV. For light polarised in the direction in which the crystal conducts best, the ε₂ of the transitions between bands is already over 1 at 0.3 eV, the lowest energy that is looked at, so no onset is given. A clear window, in which it stays under 1 just above the plasmon, is looked for only where the plasmon lies under 5 eV.", "At 633 nm, depending on the polarisation, the reflectance runs from 60 to 69%, a contrast of 9 points.", "The absorption of a small sphere of it in water has no strong, clear peak between 0.5 and 5 eV, but rises to 87 μm² per μm³ by 5 eV. The sphere's plasmon needs ε₁ near −3.5 and a small ε₂.", "From 0.93 eV to 0.99 eV, ε₁ is negative for one polarisation and positive for another. But to count as hyperbolic it has to be larger in size than ε₂ in both, and no such range is 0.05 eV wide. Within that stretch it comes nearest at 0.96 eV, where ε is −62 + 35i along b and 2.2 + 50i at 4° from a."]}, "run_times": {"this_property": ["r²SCAN single point with independent-particle optics (7 atoms, 588 k-points, 84 bands, k·p interpolation between the k-points): 86 s on 4 vCPUs (AMD EPYC)."]}}